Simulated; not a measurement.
{"formula": "Bi2O2.833S0.167", "space_group": "P2_1/c", "property": "random alloy", "of": {"alloy": "Bi2(O1-xSx)3", "x": 0.056}, "method": {"name": "r²SCAN on a special quasirandom cell of 120 atoms, at 0 K and without the entropy of mixing; the gap is HSE06's without spin–orbit coupling, self-consistent on one k-point, plus what a dense mesh adds in the end members, and with degenerate band edges averaged", "program": "The DFT code, and icet 4.0 for the arrangement", "known_error": "In our tests on 56 compounds of Tl, Pb or Bi, HSE06 without spin–orbit coupling missed the measured gap by 0.5 eV on average, and was usually too wide."}, "notes": ["In our tests two codes' mixing energies differed by up to 1.3 meV per atom, which here would be 0.04 eV in the interaction parameter.", "The cell holds only 4 S atoms, so it is a rough stand-in for a random alloy.", "S could take 3 kinds of site, and which it prefers wasn't sought.", "The formation energy is relative to rhombohedral Bi, O₂ molecules and orthorhombic S₈.", "Our list of phases has no other structure of this formula, so none was compared.", "Coordinates of k are in the reciprocal axes of the conventional cell."], "caution": "Some of these results are doubtful; see the notes after them.", "structure": {"cell": {"a": 5.866, "b": 8.556, "c": 7.6, "beta": 112.9}, "sites": [["Bi", "4e", 0.022, 0.177, 0.3631], ["Bi", "4e", 0.4562, 0.5392, 0.722], [{"O": 0.944, "S": 0.056}, "4e", 0.2349, 0.5256, 0.9919], [{"O": 0.944, "S": 0.056}, "4e", 0.2623, 0.5463, 0.3715], [{"O": 0.944, "S": 0.056}, "4e", 0.281, 0.1938, 0.2112]], "relaxed_in": "r²SCAN", "starting_structure": "one between the relaxed Bi2O3 and Bi2S3, both begun in the structure of Bi2O3, which is a measured one from the Crystallography Open Database"}, "values": {"band_gap_eV": 3.17, "band_gap_with_spin_orbit_eV": 2.9, "gap_type": null, "bowing_at_this_x_eV": null, "end_members_gaps_in_this_structure_eV": {"Bi2O3": 3.37}, "mixing_energy_meV_per_atom": 23.2, "interaction_parameter_eV_per_shared_site": 0.737, "formation_energy_eV_per_atom": -1.211, "density_g_per_cm3": 8.86, "volume_Å3_per_atom": 17.57, "volume_above_vegards_law_percent": 2.1}, "ground_state": {"method": "r²SCAN", "program": "dft", "energy_above_hull_meV_per_atom": 32}, "notes_on_the_results": {"notes": ["The valence top has only 27% of its weight near k = (0.14, 0, −0.52), unlike an end member's, so the gap counts as neither direct nor indirect. It may be narrower in a larger cell.", "The gap with spin–orbit coupling is HSE06's, less the 0.27 eV that the coupling takes from r²SCAN's gap in this cell.", "The bowing has no value, since the end members' structures differ too much. Taken as they stand, the gaps would give 2.46 eV.", "That figure is of the gap from near k = (0.14, 0, −0.52) to Γ, which is 3.37 eV in Bi2O3 and 2.17 in Bi2S3.", "In the form that it relaxes to, Bi2S3 has a gap of 1.94 eV.", "Bi2S3 keeps this space group, but differs much from Bi2O3 in its atoms' places or its cell's shape, and the mixing energy and Vegard's law are taken from that form.", "Among measured and predicted phases the hull is of Bi14O20(SO4) (Cm), Bi and Bi2O2S (Pnnm), and lies 9 meV per atom below those end members.", "The structure is the supercell's average, in Bi2O3's symmetry, and the atoms lie up to 0.58 Å from its sites. A learned potential took the relaxation's first steps, and DFT finished it."]}, "run_times": {"this_property": ["r²SCAN single point, 5 runs (20 atoms): from 9 s (20 k-points) to 75 s (20 k-points, spin-polarised) on 4 vCPUs (Intel Xeon), summing to 3.1 min.", "r²SCAN single point, 3 runs (20 atoms): from 9 s (120 k-points) to 21 s (90 k-points) on 16 vCPUs (Intel Xeon), summing to 48 s.", "r²SCAN relaxation, 5 runs: from 8 s (20 atoms, 12 k-points, 2 steps) to 32 min (120 atoms, 2×2×2 k-mesh, 8 steps) on 16 vCPUs, summing to 34 min.", "r²SCAN single point with band energies, 5 runs: from 10 s (20 atoms, 20 k-points, bands at 36 k-points) to 7.0 min (120 atoms, 1 k-point, bands at 7 k-points) on 16 vCPUs (Intel Xeon), summing to 8.2 min.", "r²SCAN single point with band energies, 5 runs (20 atoms): from 12 s (6 k-points, bands at 7 k-points) to 26 s (20 k-points, bands at 10 k-points) on 4 vCPUs (Intel Xeon), summing to 85 s.", "r²SCAN+SOC single point with band energies, 5 runs: from 43 s (20 atoms, 6 k-points, bands at 7 k-points) to 2.4 h (120 atoms, 1 k-point, bands at 2 k-points) on 16 vCPUs, summing to 2.7 h.", "The learned potential PET-MAD, first guess at the structure, which DFT may not use (20 atoms): 15 s on 4 vCPUs (AMD EPYC).", "The learned potential PET-MAD, relaxations of the shaken end members, with the choice of their supercell (120 atoms): 1.7 min on 4 vCPUs (AMD EPYC).", "HSE06 single point with band energies, 3 runs (20 atoms, bands at 7 k-points): from 4.4 min (36 k-points) to 12 min (6 k-points) on 16 vCPUs (Intel Xeon), summing to 21 min.", "HSE06 single point with band energies (20 atoms, 20 k-points, bands at 7 k-points): 2.3 min on 32 vCPUs (Intel Xeon).", "icet and the learned potential PET-MAD, search for a special quasirandom structure, and its relaxation to start DFT from (120 atoms): 2.9 min on 4 vCPUs (AMD EPYC).", "HSE06 single point with unfolded bands (120 atoms, 1 k-point, bands at 7 k-points): 70 min on 32 vCPUs (AMD EPYC).", "Together these used 99 vCPU-hours.", "Of these, the runs added for a random alloy's supercell used 95 vCPU-hours.", "Its runs, timed or not, include those on its pure end members."]}}